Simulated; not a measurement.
{"formula": "PbAlO(BO3)", "space_group": "Pnma", "property": "band gap", "method": {"name": "HSE06, without phonons or spin–orbit coupling, but for the values that name the coupling", "program": "dft", "known_error": "In our tests on 56 compounds of Tl, Pb or Bi, HSE06 without spin–orbit coupling missed the measured gap by 0.5 eV on average, and was usually too wide."}, "notes": ["HSE06's band edges were sought on its k-mesh, at points where the ground state's bands lie at or near their edges, and where its own levels pointed to a narrower gap. So a place that symmetry doesn't fix is usually taken from those bands, and is only rough.", "The change that spin–orbit coupling makes to the gap is from HSE06 made self-consistent with it.", "In our tests on 16 gaps under 4 eV, HSE06 with the coupling was 0.2 eV narrower than measured on average, and it can be 1 eV narrower in an ionic crystal.", "Coordinates of k are in the reciprocal axes of the conventional cell."], "values": {"band_gap_eV": 4.05, "gap_type": "indirect", "valence_top_at": "Γ", "conduction_bottom_at": "near k = (0.04, 0.23, 0.29)", "least_direct_gap_eV": 4.15, "least_direct_gap_at": "near k = (0, 0.13, 0)", "band_gap_with_spin_orbit_eV": 3.86, "least_direct_gap_with_spin_orbit_eV": 3.91}, "structure": {"cell": {"a": 7.026, "b": 5.747, "c": 8.044}, "sites": [["Pb", "4c", 0.0688, 0.25, 0.362], ["Al", "4a", 0, 0, 0], ["B", "4c", 0.271, 0.25, 0.7571], ["O", "4c", 0.1642, 0.25, 0.9005], ["O", "4c", 0.4022, 0.25, 0.3888], ["O", "8d", 0.1729, 0.5437, 0.1842]], "relaxed_in": "r²SCAN", "starting_structure": "a measured one from the Crystallography Open Database"}, "ground_state": {"method": "r²SCAN", "program": "dft", "energy_above_hull_meV_per_atom": 0, "band_gap_eV": 3.43, "band_gap_with_spin_orbit_eV": 3.24, "magnetic_order": "none"}, "run_times": {"this_property": ["HSE06 single point with band energies, 2 runs (28 atoms): 11 s (12 k-points, bands at 3 k-points) and 17 s (16 k-points, bands at 2 k-points) on 16 vCPUs (AMD EPYC).", "HSE06+SOC single point with band energies (28 atoms, 12 k-points, bands at 3 k-points): 2.5 min on 32 vCPUs (Intel Xeon).", "Together these used 89 vCPU-minutes."]}}